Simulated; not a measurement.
{"formula": "Ba2CaNi3F12", "space_group": "R-3m", "property": "relaxed structure and formation energy", "method": {"name": "r²SCAN+U (U = 2.4 eV on Ni)", "program": "dft", "known_error": "On oxides and halides with a U in our tests, it missed measured formation enthalpies by 0.03 eV per atom and volumes by 1% on average. Its competing phases and elements may have used any of our builds. Put on one zero, their energies agreed within 0.13 meV per atom in nine of ten, but about one magnetic run in fifty ended in another state."}, "notes": ["A learned potential took the relaxation's first steps, and DFT finished it. No distortion of lower symmetry was looked for, except any that an order of spins or orbitals brings, so the crystal may be unstable against one.", "The hull is built from a list of measured and predicted phases of these elements, in the same method. Most of those were relaxed by a learned potential and then loosely by DFT, which in a few left the potential's cell as it was.", "The energies of the metals with a U, and of O₂, F₂ and Cl₂, each have a shift that is fitted to measured formation enthalpies.", "In our tests on fluorides of Cr and Co, the method favoured the metal's higher valence by about 0.2 eV per metal atom, which bears on the energy above the hull.", "A label such as F1 counts that element's sites, in the structure's order.", "The formation energy is relative to bcc Ba, fcc Ca, Ni's fitted energy and F₂'s fitted energy.", "Our list of phases has no other structure of this formula, so none was compared.", "In our tests on five chlorides and bromides, the gap in r²SCAN with a U was up to 1.5 eV too narrow. We have tested no fluoride, whose gap may be several eV too narrow.", "r²SCAN+U can choose the wrong magnetic order, or give one to a crystal that really has none."], "caution": "Some of these results are doubtful; see the notes after them.", "values": {"formation_energy_eV_per_atom": -3.193, "energy_above_hull_meV_per_atom": 92, "band_gap_eV": 4.92, "gap_is_direct": false, "least_direct_gap_eV": 5.1, "density_g_per_cm3": 4.74, "volume_Å3_per_atom": 13.99, "magnetic_order": "ferrimagnetic", "kind_of_order_is_decided_in_this_method": false, "net_moment_μB_per_formula_unit": 2.0, "dimensions_of_bonding": 3, "is_polar": false, "nearest_neighbours_Å": {"Ni–F": 1.97, "Ca–F": 2.44, "Ba–F": 2.53}, "neighbours": {"Ba": "6 F (3 at 2.53 and 3 at 2.84 Å) [distorted BaF₆ trigonal prism; 3 more F at 3.36 Å]", "Ca": "12 F (6 at 2.44 and 6 at 2.93 Å) [distorted CaF₁₂ icosahedron]", "Ni": "6 F (4 at 1.97 and 2 at 2.01 Å) [NiF₆ octahedron, angles 82 to 98°]", "F1": "2 Ni at 1.97 Å (132° apart), 1 Ba at 2.84 Å and 1 Ca at 2.93 Å", "F2": "1 Ni at 2.01 Å, 1 Ca at 2.44 Å and 1 Ba at 2.53 Å"}, "shortest_distances_of_other_pairs_Å": {"Ca–Ni": 3.49, "Ni–Ni": 3.61, "Ba–Ba": 3.75}, "lowest_mixture_of_other_formulas": [{"formula": "Ba2Ni3F10", "space_group": "C2/m", "share_of_atoms": 0.833, "formation_energy_eV_per_atom": -3.089, "structure_is_from": "the Materials Project"}, {"formula": "CaF2", "space_group": "Fm-3m", "share_of_atoms": 0.167, "formation_energy_eV_per_atom": -4.259, "structure_is_from": "the Materials Project"}], "energy_above_that_mixture_meV_per_atom": 92}, "structure": {"cell": {"a": 7.212, "c": 16.777}, "sites": [["Ba", "6c", 0, 0, 0.3883], ["Ca", "3a", 0, 0, 0], ["Ni", "9d", 0.5, 0, 0.5], ["F", "18h", 0.1375, 0.8625, 0.1411], ["F", "18h", 0.1486, 0.8514, 0.7141]], "relaxed_in": "r²SCAN+U (U = 2.4 eV on Ni)", "before_relaxation": {"source": "a calculated one from the Alexandria database", "space_group": "R-3m", "cell": {"a": 7.298, "c": 17.033}, "sites": [["Ba", "6c", 0, 0, 0.3871], ["Ca", "3a", 0, 0, 0], ["Ni", "9d", 0.5, 0, 0.5], ["F", "18h", 0.1375, 0.8625, 0.1422], ["F", "18h", 0.1495, 0.8505, 0.7142]]}}, "notes_on_the_results": {"notes": ["Through its 6 F, Ba shares edges with 3 Ca, and corners with 9 Ni. Through its 12 F, Ca shares faces with 6 Ni, and edges with 6 Ba. Through its 6 F, Ni shares faces with 2 Ca, and corners with 6 Ba and 4 Ni (Ni–F–Ni 132°).", "The magnetic order is undecided, since the lowest states are too close to rank with confidence.", "Occupations of the d shells' natural orbitals, out of 1 for each spin, with U = 2.4 eV on Ni: Ni, majority 1.00 × 5 and minority 1.00 × 3, 0.11 × 2.", "The band gap runs from the top of the valence bands at Γ in the majority spin to the bottom of the conduction bands at Γ in the other. The least direct gap within one spin lies at Γ."]}, "run_times": {"relaxation_and_ground_state": ["The learned potential PET-OMat, first guess at the structure, which DFT may not use (18 atoms): 9 s on 4 vCPUs (AMD EPYC).", "r²SCAN+U single point, 6 runs: from 8 s (18 atoms, 50 k-points, light settings) to 24 s (36 atoms, 25 k-points, spin-polarised, light settings) on 4 vCPUs (AMD EPYC), summing to 1.8 min.", "r²SCAN+U single point, 8 runs (spin-polarised): from 12 s (36 atoms, 25 k-points, light settings) to 40 s (36 atoms, 98 k-points) on 16 vCPUs, summing to 2.6 min.", "r²SCAN+U relaxation (18 atoms, 50 k-points, spin-polarised, 6 steps): 14 s on 16 vCPUs (AMD EPYC).", "r²SCAN+U single point with band energies, 2 runs (18 atoms, 196 k-points, spin-polarised): 24 s (bands at 10 k-points) and 33 s (bands at 68 k-points) on 16 vCPUs (AMD EPYC).", "Together these used 68 vCPU-minutes."]}}